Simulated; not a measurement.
{"material": "amorphous Zr₀.₇Nb₀.₃O₂.₁₅ on GaN", "family": "amorphous insulators on GaN and silicon carbide", "design": {"channel": "GaN", "host": "Zr", "guest": "Nb", "share": 0.3, "nitrogen": 0}, "what": "one periodic stack of amorphous Zr₀.₇Nb₀.₃O₂.₁₅ and GaN(0001), with two interfaces", "formula": "Ga120Nb10Zr23H18N120O80", "method": "Quenched from the melt with the learned potential PET-MAD, and partly relaxed in r²SCAN with the channel's inner planes held. The barriers use this stack's line-up, HSE06 edges for the channel, and dielectric-dependent PBE0 edges for the vibrating glass. The channel is two mirrored halves, whose backs are capped with hydrogen and face each other across a gap.", "check_against_measurements": {"summary": "Barriers for holes were compared with 18 photoemission values from three groups, mostly of simple oxides on GaN. A change of insulator within one group's values was 0.63 eV off, against 1.03 eV for predicting no change, but among the metal oxides alone it was hardly better than predicting no change. Barriers for electrons failed the same check (1.6 eV off, no better than no change), and oxynitrides, the interface's own dipole and the other properties are unchecked.", "properties": {"barrier for holes": {"bar": "missed, with an error in a change of 0.63 eV, where 0.5 was allowed and predicting no change gives 1.03", "least_change_taken_as_resolved": "0.65 eV"}}, "failed": {"barrier for electrons": "an error in a change of 1.63 eV, against a bar of 0.50 and 1.60 for predicting no change"}}, "known_limit": "Against 12 measured cases on GaN and SiC, ten of this method's conduction edges were within about 0.8 eV, as often high as low. MgO's was about 3 eV too low, and that of an oxide of Al and Ti 1.5 eV too high. So a change in the barrier for electrons between insulators was no better than predicting none.", "caveats": ["By our own rule, a cell is partly crystallised if its cations' strongest Bragg peak is over half a perfect crystal's. Glassy ones have 0.15 to 0.4 of it, and some lie between.", "The hybrid's gaps of these glasses can miss those of real films by about 2 eV either way. Silica's is 9.9 eV against a measured 8.9 (Afanas'ev and Stesmans, 2000), and MgO's barriers on GaN are 2.3 eV for holes and 0.1 for electrons, against a measured 1.2 and 2.8 (Supardan and colleagues, 2019)."], "against_photoemission": "This very pair wasn't compared. In the check's ZrO₂ on GaN, the insulator's conduction edge over the channel's valence edge is 0.32 eV below one group's measured value, and the barrier for holes is 0.75 eV above one group's measured value. This design may miss by another amount.", "quench_ps": 13.8, "partly_crystallised": false, "strongest_bragg_peak_of_the_cations": 0.222, "barriers_ev": {"electrons": 1.046, "holes": 0.853}, "r2scan_gap_at_one_k_point_ev": 2.346, "largest_force_left_ev_angstrom": 0.275, "structure_from_learned_potential": {"lattice_angstrom": [[9.567, 5.524, 0.0], [-9.567, 5.524, 0.0], [0.0, 0.0, 45.242]], "sites_fractional": [["Ga", 0.9978, 0.5083, 0.6205], ["Ga", 0.1706, 0.8413, 0.6204], ["Ga", 0.0007, 0.0036, 0.6129], ["Ga", 0.1642, 0.3409, 0.6214], ["Ga", 0.326, 0.6641, 0.6188], ["Ga", 0.3353, 0.1742, 0.6207], ["Ga", 0.4993, 0.5026, 0.6208], ["Ga", 0.6656, 0.8368, 0.6216], ["Ga", 0.5003, 0.0113, 0.6193], ["Ga", 0.6691, 0.3375, 0.6199], ["Ga", 0.8343, 0.6699, 0.6217], ["Ga", 0.8291, 0.1682, 0.6239], ["N", 0.165, 0.6729, 0.6053], ["N", 0.3325, 0.0078, 0.6053], ["N", 0.1662, 0.1741, 0.6065], ["N", 0.3316, 0.501, 0.6054], ["N", 0.4977, 0.8368, 0.6073], ["N", 0.5017, 0.3373, 0.606], ["N", 0.6675, 0.6714, 0.6075], ["N", 0.8325, 0.0034, 0.6069], ["N", 0.6694, 0.1702, 0.6054], ["N", 0.8331, 0.5061, 0.6055], ["N", 0.0012, 0.8372, 0.6055], ["N", 0.9954, 0.3363, 0.6079], ["Ga", 0.1662, 0.6672, 0.5626], ["Ga", 0.3332, 0.0009, 0.5627], ["Ga", 0.1687, 0.1696, 0.5623], ["Ga", 0.3333, 0.5, 0.5627], ["Ga", 0.4995, 0.8338, 0.5634], ["Ga", 0.5008, 0.3339, 0.563], ["Ga", 0.667, 0.6671, 0.5637], ["Ga", 0.8311, 0.0007, 0.5626], ["Ga", 0.6674, 0.1673, 0.5629], ["Ga", 0.8334, 0.5006, 0.5629], ["Ga", 0.0001, 0.8318, 0.5622], ["Ga", 0.9988, 0.3334, 0.564], ["N", 0.0, 0.5, 0.5486], ["N", 0.1667, 0.8333, 0.5486], ["N", 0.0, 0.0, 0.5486], ["N", 0.1667, 0.3333, 0.5486], ["N", 0.3333, 0.6667, 0.5486], ["N", 0.3333, 0.1667, 0.5486], ["N", 0.5, 0.5, 0.5486], ["N", 0.6667, 0.8333, 0.5486], ["N", 0.5, 0.0, 0.5486], ["N", 0.6667, 0.3333, 0.5486], ["N", 0.8333, 0.6667, 0.5486], ["N", 0.8333, 0.1667, 0.5486], ["Ga", 0.0, 0.5, 0.5054], ["Ga", 0.1667, 0.8333, 0.5054], ["Ga", 0.0, 0.0, 0.5054], ["Ga", 0.1667, 0.3333, 0.5054], ["Ga", 0.3333, 0.6667, 0.5054], ["Ga", 0.3333, 0.1667, 0.5054], ["Ga", 0.5, 0.5, 0.5054], ["Ga", 0.6667, 0.8333, 0.5054], ["Ga", 0.5, 0.0, 0.5054], ["Ga", 0.6667, 0.3333, 0.5054], ["Ga", 0.8333, 0.6667, 0.5054], ["Ga", 0.8333, 0.1667, 0.5054], ["N", 0.1667, 0.6667, 0.4912], ["N", 0.3333, 1.0, 0.4912], ["N", 0.1667, 0.1667, 0.4912], ["N", 0.3333, 0.5, 0.4912], ["N", 0.5, 0.8333, 0.4912], ["N", 0.5, 0.3333, 0.4912], ["N", 0.6667, 0.6667, 0.4912], ["N", 0.8333, 1.0, 0.4912], ["N", 0.6667, 0.1667, 0.4912], ["N", 0.8333, 0.5, 0.4912], ["N", 0.0, 0.8333, 0.4912], ["N", 1.0, 0.3333, 0.4912], ["Ga", 0.1667, 0.6667, 0.4479], ["Ga", 0.3333, 1.0, 0.4479], ["Ga", 0.1667, 0.1667, 0.4479], ["Ga", 0.3333, 0.5, 0.4479], ["Ga", 0.5, 0.8333, 0.4479], ["Ga", 0.5, 0.3333, 0.4479], ["Ga", 0.6667, 0.6667, 0.4479], ["Ga", 0.8333, 1.0, 0.4479], ["Ga", 0.6667, 0.1667, 0.4479], ["Ga", 0.8333, 0.5, 0.4479], ["Ga", 0.0, 0.8333, 0.4479], ["Ga", 1.0, 0.3333, 0.4479], ["N", 0.0, 0.5, 0.4338], ["N", 0.1667, 0.8333, 0.4338], ["N", 0.0, 0.0, 0.4338], ["N", 0.1667, 0.3333, 0.4338], ["N", 0.3333, 0.6667, 0.4338], ["N", 0.3333, 0.1667, 0.4338], ["N", 0.5, 0.5, 0.4338], ["N", 0.6667, 0.8333, 0.4338], ["N", 0.5, 0.0, 0.4338], ["N", 0.6667, 0.3333, 0.4338], ["N", 0.8333, 0.6667, 0.4338], ["N", 0.8333, 0.1667, 0.4338], ["Ga", 0.0, 0.5, 0.3905], ["Ga", 0.1667, 0.8333, 0.3905], ["Ga", 0.0, 0.0, 0.3905], ["Ga", 0.1667, 0.3333, 0.3905], ["Ga", 0.3333, 0.6667, 0.3905], ["Ga", 0.3333, 0.1667, 0.3905], ["Ga", 0.5, 0.5, 0.3905], ["Ga", 0.6667, 0.8333, 0.3905], ["Ga", 0.5, 0.0, 0.3905], ["Ga", 0.6667, 0.3333, 0.3905], ["Ga", 0.8333, 0.6667, 0.3905], ["Ga", 0.8333, 0.1667, 0.3905], ["N", 0.1667, 0.6667, 0.3764], ["N", 0.3333, 1.0, 0.3764], ["N", 0.1667, 0.1667, 0.3764], ["N", 0.3333, 0.5, 0.3764], ["N", 0.5, 0.8333, 0.3764], ["N", 0.5, 0.3333, 0.3764], ["N", 0.6667, 0.6667, 0.3764], ["N", 0.8333, 1.0, 0.3764], ["N", 0.6667, 0.1667, 0.3764], ["N", 0.8333, 0.5, 0.3764], ["N", 0.0, 0.8333, 0.3764], ["N", 1.0, 0.3333, 0.3764], ["H", 0.3333, 1.0, 0.3538], ["H", 0.1667, 0.1667, 0.3538], ["H", 0.3333, 0.5, 0.3538], ["H", 0.5, 0.8333, 0.3538], ["H", 0.6667, 0.6667, 0.3538], ["H", 0.6667, 0.1667, 0.3538], ["H", 0.8333, 0.5, 0.3538], ["H", 0.0, 0.8333, 0.3538], ["H", 1.0, 0.3333, 0.3538], ["Ga", 0.9996, 0.4963, 0.9994], ["Ga", 0.1658, 0.8305, 0.0028], ["Ga", 0.001, 0.003, 0.0041], ["Ga", 0.1648, 0.332, 0.9987], ["Ga", 0.3304, 0.6657, 0.9996], ["Ga", 0.3349, 0.1635, 0.9966], ["Ga", 0.499, 0.496, 0.9996], ["Ga", 0.6629, 0.829, 0.0013], ["Ga", 0.5045, 0.0011, 0.9998], ["Ga", 0.6664, 0.3322, 0.998], ["Ga", 0.8318, 0.6657, 0.0026], ["Ga", 0.8373, 0.1682, 0.999], ["N", 0.1643, 0.6634, 0.0149], ["N", 0.3352, 0.9992, 0.0132], ["N", 0.1729, 0.1694, 0.0138], ["N", 0.3334, 0.4994, 0.0128], ["N", 0.4975, 0.8321, 0.0146], ["N", 0.4988, 0.3295, 0.0133], ["N", 0.6633, 0.6627, 0.0151], ["N", 0.8297, 0.9983, 0.0142], ["N", 0.6695, 0.1682, 0.0137], ["N", 0.8325, 0.4979, 0.0134], ["N", 0.9996, 0.833, 0.016], ["N", 0.0006, 0.3322, 0.0147], ["Ga", 0.1663, 0.6655, 0.0576], ["Ga", 0.3344, 0.0011, 0.0569], ["Ga", 0.1694, 0.1686, 0.057], ["Ga", 0.3334, 0.4999, 0.0566], ["Ga", 0.4992, 0.8333, 0.0574], ["Ga", 0.5, 0.3324, 0.0565], ["Ga", 0.6657, 0.6658, 0.0578], ["Ga", 0.8321, 0.0003, 0.0576], ["Ga", 0.6675, 0.1673, 0.0568], ["Ga", 0.8331, 0.4987, 0.0569], ["Ga", 0.9999, 0.833, 0.0585], ["Ga", 0.0002, 0.3331, 0.0572], ["N", 0.0, 0.5, 0.0716], ["N", 0.1667, 0.8333, 0.0716], ["N", 0.0, 0.0, 0.0716], ["N", 0.1667, 0.3333, 0.0716], ["N", 0.3333, 0.6667, 0.0716], ["N", 0.3333, 0.1667, 0.0716], ["N", 0.5, 0.5, 0.0716], ["N", 0.6667, 0.8333, 0.0716], ["N", 0.5, 0.0, 0.0716], ["N", 0.6667, 0.3333, 0.0716], ["N", 0.8333, 0.6667, 0.0716], ["N", 0.8333, 0.1667, 0.0716], ["Ga", 0.0, 0.5, 0.1148], ["Ga", 0.1667, 0.8333, 0.1148], ["Ga", 0.0, 0.0, 0.1148], ["Ga", 0.1667, 0.3333, 0.1148], ["Ga", 0.3333, 0.6667, 0.1148], ["Ga", 0.3333, 0.1667, 0.1148], ["Ga", 0.5, 0.5, 0.1148], ["Ga", 0.6667, 0.8333, 0.1148], ["Ga", 0.5, 0.0, 0.1148], ["Ga", 0.6667, 0.3333, 0.1148], ["Ga", 0.8333, 0.6667, 0.1148], ["Ga", 0.8333, 0.1667, 0.1148], ["N", 0.1667, 0.6667, 0.129], ["N", 0.3333, 1.0, 0.129], ["N", 0.1667, 0.1667, 0.129], ["N", 0.3333, 0.5, 0.129], ["N", 0.5, 0.8333, 0.129], ["N", 0.5, 0.3333, 0.129], ["N", 0.6667, 0.6667, 0.129], ["N", 0.8333, 1.0, 0.129], ["N", 0.6667, 0.1667, 0.129], ["N", 0.8333, 0.5, 0.129], ["N", 0.0, 0.8333, 0.129], ["N", 1.0, 0.3333, 0.129], ["Ga", 0.1667, 0.6667, 0.1722], ["Ga", 0.3333, 1.0, 0.1722], ["Ga", 0.1667, 0.1667, 0.1722], ["Ga", 0.3333, 0.5, 0.1722], ["Ga", 0.5, 0.8333, 0.1722], ["Ga", 0.5, 0.3333, 0.1722], ["Ga", 0.6667, 0.6667, 0.1722], ["Ga", 0.8333, 1.0, 0.1722], ["Ga", 0.6667, 0.1667, 0.1722], ["Ga", 0.8333, 0.5, 0.1722], ["Ga", 0.0, 0.8333, 0.1722], ["Ga", 1.0, 0.3333, 0.1722], ["N", 0.0, 0.5, 0.1864], ["N", 0.1667, 0.8333, 0.1864], ["N", 0.0, 0.0, 0.1864], ["N", 0.1667, 0.3333, 0.1864], ["N", 0.3333, 0.6667, 0.1864], ["N", 0.3333, 0.1667, 0.1864], ["N", 0.5, 0.5, 0.1864], ["N", 0.6667, 0.8333, 0.1864], ["N", 0.5, 0.0, 0.1864], ["N", 0.6667, 0.3333, 0.1864], ["N", 0.8333, 0.6667, 0.1864], ["N", 0.8333, 0.1667, 0.1864], ["Ga", 0.0, 0.5, 0.2296], ["Ga", 0.1667, 0.8333, 0.2296], ["Ga", 0.0, 0.0, 0.2296], ["Ga", 0.1667, 0.3333, 0.2296], ["Ga", 0.3333, 0.6667, 0.2296], ["Ga", 0.3333, 0.1667, 0.2296], ["Ga", 0.5, 0.5, 0.2296], ["Ga", 0.6667, 0.8333, 0.2296], ["Ga", 0.5, 0.0, 0.2296], ["Ga", 0.6667, 0.3333, 0.2296], ["Ga", 0.8333, 0.6667, 0.2296], ["Ga", 0.8333, 0.1667, 0.2296], ["N", 0.1667, 0.6667, 0.2438], ["N", 0.3333, 1.0, 0.2438], ["N", 0.1667, 0.1667, 0.2438], ["N", 0.3333, 0.5, 0.2438], ["N", 0.5, 0.8333, 0.2438], ["N", 0.5, 0.3333, 0.2438], ["N", 0.6667, 0.6667, 0.2438], ["N", 0.8333, 1.0, 0.2438], ["N", 0.6667, 0.1667, 0.2438], ["N", 0.8333, 0.5, 0.2438], ["N", 0.0, 0.8333, 0.2438], ["N", 1.0, 0.3333, 0.2438], ["H", 0.3333, 1.0, 0.2663], ["H", 0.1667, 0.1667, 0.2663], ["H", 0.3333, 0.5, 0.2663], ["H", 0.5, 0.8333, 0.2663], ["H", 0.6667, 0.6667, 0.2663], ["H", 0.6667, 0.1667, 0.2663], ["H", 0.8333, 0.5, 0.2663], ["H", 0.0, 0.8333, 0.2663], ["H", 1.0, 0.3333, 0.2663], ["O", 0.99, 0.0825, 0.7006], ["Zr", 0.3333, 0.0293, 0.9159], ["O", 0.8099, 0.1409, 0.6641], ["Zr", 0.0223, 0.7235, 0.6883], ["O", 0.3283, 0.5113, 0.7907], ["Zr", 0.4618, 0.8305, 0.6772], ["O", 0.9972, 0.6553, 0.7918], ["O", 0.3624, 0.891, 0.7049], ["O", 0.3572, 0.1598, 0.9555], ["O", 0.7259, 0.3422, 0.7898], ["O", 0.7026, 0.5361, 0.7598], ["O", 0.6127, 0.7355, 0.7652], ["Zr", 0.3314, 0.3637, 0.6868], ["O", 0.1177, 0.2776, 0.8312], ["O", 0.949, 0.344, 0.7047], ["O", 0.3213, 0.6878, 0.9593], ["Zr", 0.4904, 0.8295, 0.9345], ["Zr", 0.3223, 0.0444, 0.6921], ["O", 0.5351, 0.1933, 0.911], ["O", 0.7954, 0.7893, 0.7092], ["O", 0.0145, 0.5002, 0.9591], ["O", 0.0363, 0.9203, 0.763], ["O", 0.8522, 0.1878, 0.9585], ["O", 0.8434, 0.9726, 0.7491], ["O", 0.337, 0.9946, 0.7507], ["O", 0.6614, 0.048, 0.7142], ["O", 0.1464, 0.5034, 0.9092], ["O", 0.3612, 0.0193, 0.8711], ["Nb", 0.2453, 0.9865, 0.8398], ["O", 0.5695, 0.7141, 0.8266], ["O", 0.4777, 0.4839, 0.6605], ["O", 0.8515, 0.8229, 0.9141], ["O", 0.656, 0.8565, 0.6625], ["O", 0.5158, 0.4858, 0.9583], ["O", 0.1365, 0.818, 0.9617], ["Nb", 0.5688, 0.3652, 0.7376], ["O", 0.1283, 0.6348, 0.712], ["O", 0.5556, 0.7267, 0.9056], ["O", 0.3408, 0.2031, 0.8307], ["O", 0.4853, 0.461, 0.7229], ["O", 0.5199, 0.2076, 0.71], ["Nb", 0.9989, 0.8557, 0.9429], ["O", 0.338, 0.7464, 0.7605], ["O", 0.414, 0.7637, 0.8564], ["O", 0.6564, 0.3199, 0.9571], ["O", 0.008, 0.0011, 0.9635], ["O", 0.1787, 0.5716, 0.8283], ["Zr", 0.6159, 0.8739, 0.8673], ["O", 0.4885, 0.0192, 0.6598], ["Zr", 0.7293, 0.2392, 0.691], ["Zr", 0.0137, 0.5997, 0.8324], ["Zr", 0.8807, 0.4885, 0.7608], ["O", 0.1275, 0.2154, 0.7602], ["O", 0.2674, 0.1841, 0.7159], ["Zr", 0.1075, 0.3348, 0.7901], ["O", 0.1451, 0.3286, 0.9588], ["O", 0.7134, 0.0168, 0.8355], ["O", 0.8316, 0.696, 0.962], ["Nb", 0.5033, 0.3384, 0.9287], ["O", 0.8762, 0.6914, 0.6607], ["O", 0.6022, 0.4783, 0.8248], ["O", 0.7017, 0.3357, 0.6588], ["O", 0.6324, 0.4974, 0.9083], ["Nb", 0.5231, 0.2945, 0.8117], ["O", 0.8233, 0.8026, 0.7999], ["O", 0.019, 0.4342, 0.7718], ["O", 0.1263, 0.9174, 0.7124], ["O", 0.5152, 0.7813, 0.7168], ["O", 0.3129, 0.6566, 0.6598], ["Zr", 0.481, 0.9377, 0.7438], ["O", 0.7783, 0.8162, 0.8613], ["Zr", 0.2078, 0.2508, 0.8654], ["O", 0.3195, 0.1838, 0.6611], ["O", 0.0763, 0.2277, 0.8982], ["Zr", 0.418, 0.6232, 0.7489], ["Nb", 0.3579, 0.5983, 0.8331], ["O", 0.5369, 0.0062, 0.9589], ["Zr", 0.9685, 0.8213, 0.8775], ["O", 0.7545, 0.3868, 0.7253], ["Nb", 0.0351, 0.3266, 0.9265], ["Zr", 0.7479, 0.9578, 0.7887], ["Zr", 0.6649, 0.6666, 0.9321], ["Nb", 0.1134, 0.4844, 0.6908], ["O", 0.1196, 0.7924, 0.8549], ["O", 0.858, 0.6436, 0.8501], ["O", 0.6112, 0.0123, 0.7794], ["Zr", 0.8113, 0.7542, 0.7504], ["O", 0.1695, 0.3611, 0.6626], ["O", 0.6241, 0.9922, 0.9036], ["O", 0.003, 0.7032, 0.9106], ["O", 0.626, 0.7936, 0.9612], ["O", 0.864, 0.2972, 0.908], ["O", 0.0985, 0.0178, 0.855], ["Nb", 0.7238, 0.6811, 0.8296], ["Zr", 0.1368, 0.6543, 0.9314], ["O", 0.8907, 0.1682, 0.7943], ["O", 0.9531, 0.6795, 0.7367], ["Zr", 0.7695, 0.2228, 0.8191], ["O", 0.5705, 0.1793, 0.8311], ["O", 0.4631, 0.2707, 0.7715], ["Zr", 0.7789, 0.9603, 0.6998], ["O", 0.8963, 0.3951, 0.8395], ["O", 0.3201, 0.8428, 0.917], ["O", 0.2437, 0.911, 0.8034], ["O", 0.3538, 0.2699, 0.902], ["O", 0.1274, 0.9686, 0.9109], ["Nb", 0.0849, 0.0709, 0.7333], ["O", 0.0249, 0.5467, 0.6607], ["Zr", 0.1567, 0.8288, 0.7607], ["O", 0.1789, 0.8667, 0.6609], ["O", 0.3473, 0.4672, 0.8588], ["O", 0.2688, 0.4849, 0.7144], ["Zr", 0.6982, 0.1802, 0.9312]]}, "structure_after_r2scan": {"lattice_angstrom": [[9.567, 5.524, 0.0], [-9.567, 5.524, 0.0], [0.0, 0.0, 45.242]], "sites_fractional": [["Ga", 0.0007, 0.5048, 0.6211], ["Ga", 0.172, 0.84, 0.6199], ["Ga", 0.0018, 0.0028, 0.6134], ["Ga", 0.1666, 0.3395, 0.6221], ["Ga", 0.3282, 0.6633, 0.6193], ["Ga", 0.3385, 0.1732, 0.6202], ["Ga", 0.5002, 0.5011, 0.6204], ["Ga", 0.6685, 0.8359, 0.622], ["Ga", 0.5028, 0.0092, 0.6197], ["Ga", 0.6668, 0.3344, 0.6198], ["Ga", 0.8361, 0.668, 0.6215], ["Ga", 0.833, 0.1713, 0.6214], ["N", 0.1658, 0.6706, 0.6057], ["N", 0.3354, 0.0063, 0.6054], ["N", 0.1682, 0.1728, 0.6069], ["N", 0.3325, 0.5, 0.6056], ["N", 0.5001, 0.8354, 0.6075], ["N", 0.502, 0.3371, 0.6053], ["N", 0.6695, 0.6704, 0.6076], ["N", 0.8337, 0.0025, 0.6067], ["N", 0.6689, 0.1687, 0.6047], ["N", 0.8349, 0.5026, 0.6063], ["N", 0.0025, 0.8364, 0.6056], ["N", 0.0016, 0.3379, 0.607], ["Ga", 0.1662, 0.6667, 0.5629], ["Ga", 0.3339, 0.0009, 0.5627], ["Ga", 0.1689, 0.1697, 0.5626], ["Ga", 0.3332, 0.4998, 0.5629], ["Ga", 0.4998, 0.8337, 0.5636], ["Ga", 0.5009, 0.3341, 0.5628], ["Ga", 0.6671, 0.667, 0.5638], ["Ga", 0.8313, 0.0004, 0.5626], ["Ga", 0.6668, 0.1671, 0.5626], ["Ga", 0.8337, 0.5, 0.5633], ["Ga", 0.0002, 0.8318, 0.5622], ["Ga", 0.0004, 0.3343, 0.5636], ["N", 0.0, 0.5, 0.5486], ["N", 0.1667, 0.8333, 0.5486], ["N", 0.0, 0.0, 0.5486], ["N", 0.1667, 0.3333, 0.5486], ["N", 0.3333, 0.6667, 0.5486], ["N", 0.3333, 0.1667, 0.5486], ["N", 0.5, 0.5, 0.5486], ["N", 0.6667, 0.8333, 0.5486], ["N", 0.5, 0.0, 0.5486], ["N", 0.6667, 0.3333, 0.5486], ["N", 0.8333, 0.6667, 0.5486], ["N", 0.8333, 0.1667, 0.5486], ["Ga", 0.0, 0.5, 0.5054], ["Ga", 0.1667, 0.8333, 0.5054], ["Ga", 0.0, 0.0, 0.5054], ["Ga", 0.1667, 0.3333, 0.5054], ["Ga", 0.3333, 0.6667, 0.5054], ["Ga", 0.3333, 0.1667, 0.5054], ["Ga", 0.5, 0.5, 0.5054], ["Ga", 0.6667, 0.8333, 0.5054], ["Ga", 0.5, 0.0, 0.5054], ["Ga", 0.6667, 0.3333, 0.5054], ["Ga", 0.8333, 0.6667, 0.5054], ["Ga", 0.8333, 0.1667, 0.5054], ["N", 0.1667, 0.6667, 0.4912], ["N", 0.3333, 1.0, 0.4912], ["N", 0.1667, 0.1667, 0.4912], ["N", 0.3333, 0.5, 0.4912], ["N", 0.5, 0.8333, 0.4912], ["N", 0.5, 0.3333, 0.4912], ["N", 0.6667, 0.6667, 0.4912], ["N", 0.8333, 1.0, 0.4912], ["N", 0.6667, 0.1667, 0.4912], ["N", 0.8333, 0.5, 0.4912], ["N", 0.0, 0.8333, 0.4912], ["N", 1.0, 0.3333, 0.4912], ["Ga", 0.1667, 0.6667, 0.4479], ["Ga", 0.3333, 1.0, 0.4479], ["Ga", 0.1667, 0.1667, 0.4479], ["Ga", 0.3333, 0.5, 0.4479], ["Ga", 0.5, 0.8333, 0.4479], ["Ga", 0.5, 0.3333, 0.4479], ["Ga", 0.6667, 0.6667, 0.4479], ["Ga", 0.8333, 1.0, 0.4479], ["Ga", 0.6667, 0.1667, 0.4479], ["Ga", 0.8333, 0.5, 0.4479], ["Ga", 0.0, 0.8333, 0.4479], ["Ga", 1.0, 0.3333, 0.4479], ["N", 0.0, 0.5, 0.4338], ["N", 0.1667, 0.8333, 0.4338], ["N", 0.0, 0.0, 0.4338], ["N", 0.1667, 0.3333, 0.4338], ["N", 0.3333, 0.6667, 0.4338], ["N", 0.3333, 0.1667, 0.4338], ["N", 0.5, 0.5, 0.4338], ["N", 0.6667, 0.8333, 0.4338], ["N", 0.5, 0.0, 0.4338], ["N", 0.6667, 0.3333, 0.4338], ["N", 0.8333, 0.6667, 0.4338], ["N", 0.8333, 0.1667, 0.4338], ["Ga", 0.0, 0.5, 0.3905], ["Ga", 0.1667, 0.8333, 0.3905], ["Ga", 0.0, 0.0, 0.3905], ["Ga", 0.1667, 0.3333, 0.3905], ["Ga", 0.3333, 0.6667, 0.3905], ["Ga", 0.3333, 0.1667, 0.3905], ["Ga", 0.5, 0.5, 0.3905], ["Ga", 0.6667, 0.8333, 0.3905], ["Ga", 0.5, 0.0, 0.3905], ["Ga", 0.6667, 0.3333, 0.3905], ["Ga", 0.8333, 0.6667, 0.3905], ["Ga", 0.8333, 0.1667, 0.3905], ["N", 0.1667, 0.6667, 0.3764], ["N", 0.3333, 1.0, 0.3764], ["N", 0.1667, 0.1667, 0.3764], ["N", 0.3333, 0.5, 0.3764], ["N", 0.5, 0.8333, 0.3764], ["N", 0.5, 0.3333, 0.3764], ["N", 0.6667, 0.6667, 0.3764], ["N", 0.8333, 1.0, 0.3764], ["N", 0.6667, 0.1667, 0.3764], ["N", 0.8333, 0.5, 0.3764], ["N", 0.0, 0.8333, 0.3764], ["N", 1.0, 0.3333, 0.3764], ["H", 0.3333, 1.0, 0.3538], ["H", 0.1667, 0.1667, 0.3538], ["H", 0.3333, 0.5, 0.3538], ["H", 0.5, 0.8333, 0.3538], ["H", 0.6667, 0.6667, 0.3538], ["H", 0.6667, 0.1667, 0.3538], ["H", 0.8333, 0.5, 0.3538], ["H", 0.0, 0.8333, 0.3538], ["H", 1.0, 0.3333, 0.3538], ["Ga", 0.9993, 0.4946, 0.9995], ["Ga", 0.1642, 0.8287, 0.0025], ["Ga", 0.0002, 0.0014, 0.0035], ["Ga", 0.1649, 0.3307, 0.9991], ["Ga", 0.3299, 0.6646, 0.9999], ["Ga", 0.334, 0.1611, 0.9965], ["Ga", 0.4981, 0.4935, 0.9997], ["Ga", 0.6614, 0.8264, 0.0011], ["Ga", 0.5051, 0.9994, 0.9998], ["Ga", 0.6651, 0.33, 0.9976], ["Ga", 0.831, 0.6644, 0.0023], ["Ga", 0.8367, 0.1672, 0.9989], ["N", 0.1635, 0.6621, 0.0149], ["N", 0.3348, 0.9971, 0.0129], ["N", 0.172, 0.1672, 0.0136], ["N", 0.3334, 0.4984, 0.013], ["N", 0.4972, 0.8306, 0.0147], ["N", 0.4981, 0.3271, 0.0132], ["N", 0.6624, 0.6606, 0.015], ["N", 0.8289, 0.9968, 0.0139], ["N", 0.6696, 0.1676, 0.0136], ["N", 0.8317, 0.4962, 0.0131], ["N", 0.9985, 0.8318, 0.0159], ["N", 0.0003, 0.3307, 0.0148], ["Ga", 0.1662, 0.6655, 0.0576], ["Ga", 0.3343, 0.0007, 0.0567], ["Ga", 0.1691, 0.1681, 0.057], ["Ga", 0.3334, 0.4999, 0.0567], ["Ga", 0.4992, 0.8331, 0.0574], ["Ga", 0.4998, 0.332, 0.0565], ["Ga", 0.6656, 0.6656, 0.0578], ["Ga", 0.832, 0.0001, 0.0574], ["Ga", 0.6675, 0.1674, 0.0567], ["Ga", 0.8329, 0.4985, 0.0568], ["Ga", 0.9997, 0.8329, 0.0584], ["Ga", 0.0001, 0.333, 0.0573], ["N", 0.0, 0.5, 0.0716], ["N", 0.1667, 0.8333, 0.0716], ["N", 0.0, 0.0, 0.0716], ["N", 0.1667, 0.3333, 0.0716], ["N", 0.3333, 0.6667, 0.0716], ["N", 0.3333, 0.1667, 0.0716], ["N", 0.5, 0.5, 0.0716], ["N", 0.6667, 0.8333, 0.0716], ["N", 0.5, 0.0, 0.0716], ["N", 0.6667, 0.3333, 0.0716], ["N", 0.8333, 0.6667, 0.0716], ["N", 0.8333, 0.1667, 0.0716], ["Ga", 0.0, 0.5, 0.1148], ["Ga", 0.1667, 0.8333, 0.1148], ["Ga", 0.0, 0.0, 0.1148], ["Ga", 0.1667, 0.3333, 0.1148], ["Ga", 0.3333, 0.6667, 0.1148], ["Ga", 0.3333, 0.1667, 0.1148], ["Ga", 0.5, 0.5, 0.1148], ["Ga", 0.6667, 0.8333, 0.1148], ["Ga", 0.5, 0.0, 0.1148], ["Ga", 0.6667, 0.3333, 0.1148], ["Ga", 0.8333, 0.6667, 0.1148], ["Ga", 0.8333, 0.1667, 0.1148], ["N", 0.1667, 0.6667, 0.129], ["N", 0.3333, 1.0, 0.129], ["N", 0.1667, 0.1667, 0.129], ["N", 0.3333, 0.5, 0.129], ["N", 0.5, 0.8333, 0.129], ["N", 0.5, 0.3333, 0.129], ["N", 0.6667, 0.6667, 0.129], ["N", 0.8333, 1.0, 0.129], ["N", 0.6667, 0.1667, 0.129], ["N", 0.8333, 0.5, 0.129], ["N", 0.0, 0.8333, 0.129], ["N", 1.0, 0.3333, 0.129], ["Ga", 0.1667, 0.6667, 0.1722], ["Ga", 0.3333, 1.0, 0.1722], ["Ga", 0.1667, 0.1667, 0.1722], ["Ga", 0.3333, 0.5, 0.1722], ["Ga", 0.5, 0.8333, 0.1722], ["Ga", 0.5, 0.3333, 0.1722], ["Ga", 0.6667, 0.6667, 0.1722], ["Ga", 0.8333, 1.0, 0.1722], ["Ga", 0.6667, 0.1667, 0.1722], ["Ga", 0.8333, 0.5, 0.1722], ["Ga", 0.0, 0.8333, 0.1722], ["Ga", 1.0, 0.3333, 0.1722], ["N", 0.0, 0.5, 0.1864], ["N", 0.1667, 0.8333, 0.1864], ["N", 0.0, 0.0, 0.1864], ["N", 0.1667, 0.3333, 0.1864], ["N", 0.3333, 0.6667, 0.1864], ["N", 0.3333, 0.1667, 0.1864], ["N", 0.5, 0.5, 0.1864], ["N", 0.6667, 0.8333, 0.1864], ["N", 0.5, 0.0, 0.1864], ["N", 0.6667, 0.3333, 0.1864], ["N", 0.8333, 0.6667, 0.1864], ["N", 0.8333, 0.1667, 0.1864], ["Ga", 0.0, 0.5, 0.2296], ["Ga", 0.1667, 0.8333, 0.2296], ["Ga", 0.0, 0.0, 0.2296], ["Ga", 0.1667, 0.3333, 0.2296], ["Ga", 0.3333, 0.6667, 0.2296], ["Ga", 0.3333, 0.1667, 0.2296], ["Ga", 0.5, 0.5, 0.2296], ["Ga", 0.6667, 0.8333, 0.2296], ["Ga", 0.5, 0.0, 0.2296], ["Ga", 0.6667, 0.3333, 0.2296], ["Ga", 0.8333, 0.6667, 0.2296], ["Ga", 0.8333, 0.1667, 0.2296], ["N", 0.1667, 0.6667, 0.2438], ["N", 0.3333, 1.0, 0.2438], ["N", 0.1667, 0.1667, 0.2438], ["N", 0.3333, 0.5, 0.2438], ["N", 0.5, 0.8333, 0.2438], ["N", 0.5, 0.3333, 0.2438], ["N", 0.6667, 0.6667, 0.2438], ["N", 0.8333, 1.0, 0.2438], ["N", 0.6667, 0.1667, 0.2438], ["N", 0.8333, 0.5, 0.2438], ["N", 0.0, 0.8333, 0.2438], ["N", 1.0, 0.3333, 0.2438], ["H", 0.3333, 1.0, 0.2663], ["H", 0.1667, 0.1667, 0.2663], ["H", 0.3333, 0.5, 0.2663], ["H", 0.5, 0.8333, 0.2663], ["H", 0.6667, 0.6667, 0.2663], ["H", 0.6667, 0.1667, 0.2663], ["H", 0.8333, 0.5, 0.2663], ["H", 0.0, 0.8333, 0.2663], ["H", 1.0, 0.3333, 0.2663], ["O", 0.9716, 0.0379, 0.7023], ["Zr", 0.3263, 0.0264, 0.9134], ["O", 0.8286, 0.1757, 0.661], ["Zr", 0.0242, 0.704, 0.6871], ["O", 0.3176, 0.4959, 0.7928], ["Zr", 0.4688, 0.8235, 0.6784], ["O", 0.0007, 0.6197, 0.7851], ["O", 0.357, 0.8737, 0.7052], ["O", 0.3535, 0.1533, 0.9554], ["O", 0.7307, 0.2836, 0.7696], ["O", 0.7147, 0.5062, 0.7618], ["O", 0.5968, 0.7023, 0.7671], ["Zr", 0.3408, 0.3526, 0.6872], ["O", 0.1005, 0.2539, 0.8339], ["O", 0.953, 0.3414, 0.7121], ["O", 0.3183, 0.6854, 0.9597], ["Zr", 0.487, 0.8255, 0.9347], ["Zr", 0.3199, 0.0294, 0.6911], ["O", 0.5327, 0.1834, 0.9104], ["O", 0.7601, 0.7338, 0.7121], ["O", 0.0133, 0.4936, 0.9592], ["O", 0.0278, 0.8837, 0.7615], ["O", 0.8527, 0.1871, 0.9582], ["O", 0.8286, 0.93, 0.7512], ["O", 0.3281, 0.9828, 0.7526], ["O", 0.6593, 0.0273, 0.7114], ["O", 0.1457, 0.4989, 0.9099], ["O", 0.3444, 0.0022, 0.8689], ["Nb", 0.2135, 0.9433, 0.8392], ["O", 0.5566, 0.6911, 0.8259], ["O", 0.4739, 0.4808, 0.6599], ["O", 0.8428, 0.8108, 0.9138], ["O", 0.6637, 0.8539, 0.6631], ["O", 0.5118, 0.4764, 0.9585], ["O", 0.1279, 0.8104, 0.9618], ["Nb", 0.5854, 0.3433, 0.739], ["O", 0.1349, 0.618, 0.7146], ["O", 0.546, 0.7163, 0.9064], ["O", 0.2968, 0.1653, 0.831], ["O", 0.4951, 0.4207, 0.7204], ["O", 0.5165, 0.1603, 0.7159], ["Nb", 0.9932, 0.85, 0.9424], ["O", 0.3349, 0.7466, 0.7605], ["O", 0.4057, 0.7441, 0.8565], ["O", 0.6504, 0.3123, 0.9564], ["O", 0.0039, 0.9956, 0.9629], ["O", 0.1615, 0.5469, 0.8324], ["Zr", 0.6064, 0.8549, 0.8669], ["O", 0.4962, 0.0136, 0.6606], ["Zr", 0.7122, 0.2174, 0.6877], ["Zr", 0.9941, 0.5664, 0.827], ["Zr", 0.9026, 0.4523, 0.7502], ["O", 0.13, 0.1804, 0.7615], ["O", 0.2563, 0.1584, 0.7137], ["Zr", 0.089, 0.2869, 0.7911], ["O", 0.1474, 0.3271, 0.9592], ["O", 0.6948, 0.9862, 0.8326], ["O", 0.8259, 0.689, 0.9617], ["Nb", 0.5003, 0.3277, 0.9294], ["O", 0.8816, 0.6868, 0.6604], ["O", 0.5764, 0.4468, 0.8254], ["O", 0.6629, 0.3147, 0.659], ["O", 0.6206, 0.4872, 0.9078], ["Nb", 0.4709, 0.2617, 0.8129], ["O", 0.811, 0.7649, 0.8004], ["O", 0.0339, 0.4061, 0.7705], ["O", 0.1285, 0.8949, 0.712], ["O", 0.5171, 0.7697, 0.7182], ["O", 0.3186, 0.6551, 0.6601], ["Zr", 0.4853, 0.9518, 0.7421], ["O", 0.7557, 0.7772, 0.8619], ["Zr", 0.1899, 0.2269, 0.868], ["O", 0.3293, 0.1786, 0.6607], ["O", 0.0658, 0.2163, 0.9005], ["Zr", 0.4043, 0.6158, 0.7515], ["Nb", 0.3405, 0.5721, 0.8345], ["O", 0.5437, 0.0023, 0.9594], ["Zr", 0.948, 0.7859, 0.8775], ["O", 0.7517, 0.387, 0.7159], ["Nb", 0.0315, 0.3242, 0.9282], ["Zr", 0.7249, 0.9069, 0.7905], ["Zr", 0.6566, 0.6569, 0.9325], ["Nb", 0.1141, 0.4642, 0.6929], ["O", 0.0999, 0.7568, 0.8542], ["O", 0.8434, 0.6115, 0.8479], ["O", 0.6075, 0.9855, 0.778], ["Zr", 0.8119, 0.7167, 0.752], ["O", 0.1698, 0.3522, 0.6638], ["O", 0.622, 0.9827, 0.9028], ["O", 0.9925, 0.6871, 0.9115], ["O", 0.6204, 0.7852, 0.9613], ["O", 0.8626, 0.2967, 0.9082], ["O", 0.0661, 0.974, 0.8542], ["Nb", 0.7025, 0.6451, 0.83], ["Zr", 0.1356, 0.6495, 0.9317], ["O", 0.8822, 0.1257, 0.7931], ["O", 0.9481, 0.6542, 0.7319], ["Zr", 0.7422, 0.1858, 0.8067], ["O", 0.5522, 0.1599, 0.8221], ["O", 0.4539, 0.2608, 0.7727], ["Zr", 0.7616, 0.9108, 0.7059], ["O", 0.8633, 0.3637, 0.8272], ["O", 0.3173, 0.8407, 0.9174], ["O", 0.2223, 0.8779, 0.8026], ["O", 0.3461, 0.2442, 0.9018], ["O", 0.117, 0.9542, 0.9096], ["Nb", 0.0814, 0.0379, 0.7337], ["O", 0.0253, 0.5284, 0.6623], ["Zr", 0.1606, 0.7971, 0.7582], ["O", 0.1823, 0.8582, 0.6603], ["O", 0.3344, 0.441, 0.8601], ["O", 0.2757, 0.4713, 0.7155], ["Zr", 0.6959, 0.1705, 0.9299]]}, "definitions": "The barrier for holes is the channel's valence edge less the insulator's, and that for electrons is the insulator's conduction edge less the channel's. By our own rule, the glass's valence edge passes over one filled level for every 20 anions, which in oxides usually puts it 0.2 to 0.7 eV under the highest, and with nitrogen can put it further. Its conduction edge passes over up to as many empty levels that are spread over fewer than ten atoms.", "run_times": ["r²SCAN and HSE06 on the channel's crystal (4 atoms): 11 s on 16 vCPUs (Intel Xeon).", "melt, quench and vibrations of the glass with PET-MAD, 6 runs (104 atoms): 1,535 to 2,185 s each on 4 vCPUs (AMD EPYC).", "r²SCAN relaxation of the glass in the DFT code, 6 runs (104 atoms): 171 to 678 s each on 16 vCPUs (AMD EPYC, Intel Xeon).", "levels of the glass in the DFT code, once with HSE06 and twice with dielectric-dependent PBE0, 6 runs (104 atoms): 225 to 460 s each on 16 vCPUs (AMD EPYC, Intel Xeon).", "melt and quench of the insulator on the channel with PET-MAD, 10 runs (281 atoms): 625 to 1,730 s each on 16 vCPUs (AMD EPYC, Intel Xeon).", "r²SCAN relaxation of the stack in the DFT code, 10 runs (371 atoms): 413 to 655 s each on 16 vCPUs (AMD EPYC, Intel Xeon)."]}